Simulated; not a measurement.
{"formula": "ScHfNiSi2", "space_group": "C2/m", "property": "relaxed structure and formation energy", "method": {"name": "r²SCAN", "program": "dft", "known_error": "On alloys and other crystals with few anions or none in our tests, it missed measured formation enthalpies by 0.05 eV per atom and volumes by 1.5% on average. Its competing phases and elements may have used any of our builds. Put on one zero, their energies agreed within 0.13 meV per atom in nine of ten, but about one magnetic run in fifty ended in another state."}, "notes": ["A learned potential took the relaxation's first steps, and DFT finished it. No distortion of lower symmetry was looked for, except any that an order of spins or orbitals brings, so the crystal may be unstable against one.", "The values with spin–orbit coupling rest on a further run, with no atom moved. All the others leave it out.", "The hull is built from a list of measured and predicted phases of these elements, in the same method. Most of those were relaxed by a learned potential and then loosely by DFT, which in a few left the potential's cell as it was.", "In our tests the cohesive energies of 22 transition metals missed by 0.4 eV per atom on average, and a compound carries its elements' errors in proportion.", "The states at the Fermi level are averaged over about 0.1 eV.", "A label such as Si1 counts that element's sites, in the structure's order.", "Our list of phases has no other structure of this formula, so none was compared."], "structure": {"cell": {"a": 9.643, "b": 3.922, "c": 9.372, "beta": 117.87}, "sites": [["Sc", "4i", -0.001, 0, 0.325], ["Hf", "4i", 0.1854, 0, 0.0995], ["Ni", "4i", 0.2786, 0, 0.645], ["Si", "4i", 0.3533, 0, 0.4338], ["Si", "4i", 0.4819, 0, 0.1204]], "relaxed_in": "r²SCAN", "before_relaxation": {"source": "a guess, made by putting other elements into another crystal's structure, and relaxing or resizing it with learned potentials", "space_group": "C2/m", "cell": {"a": 9.689, "b": 3.92, "c": 9.365, "beta": 117.98}, "sites": [["Sc", "4i", 0.0012, 0, 0.3261], ["Hf", "4i", 0.1851, 0, 0.0992], ["Ni", "4i", 0.2782, 0, 0.643], ["Si", "4i", 0.3549, 0, 0.4317], ["Si", "4i", 0.4822, 0, 0.1199]]}}, "values": {"formation_energy_eV_per_atom": -0.905, "energy_above_hull_meV_per_atom": 0, "cohesive_energy_eV_per_atom": 5.78, "band_gap_eV": 0.0, "states_at_fermi_level_per_eV_per_atom": 0.4, "unenhanced_sommerfeld_coefficient_mJ_per_K2_per_mol_of_atoms": 0.94, "density_g_per_cm3": 7.17, "volume_Å3_per_atom": 15.67, "magnetic_order": "none", "formation_energy_with_spin_orbit_eV_per_atom": -0.905, "band_gap_with_spin_orbit_eV": 0.0, "states_at_fermi_level_with_spin_orbit_per_eV_per_atom": 0.4, "dimensions_of_bonding": 3, "is_polar": false, "nearest_neighbours_Å": {"Ni–Si": 2.26, "Sc–Si": 2.69, "Hf–Si": 2.75}, "neighbours": {"Sc": "7 Si at 2.69 to 3.07 Å, 4 Ni (3 at 2.82 and 1 at 2.95 Å), 1 Sc at 3.27 Å and 4 Hf (1 at 3.35, 2 at 3.39 and 1 at 3.52 Å)", "Hf": "6 Si (2 at 2.75, 2 at 2.77 and 2 at 2.84 Å), 2 Ni at 2.99 Å, 3 Hf (1 at 3.17 and 2 at 3.32 Å) and 4 Sc (1 at 3.35, 2 at 3.39 and 1 at 3.52 Å)", "Ni": "4 Si (2 at 2.26, 1 at 2.33 and 1 at 2.40 Å), 4 Sc (3 at 2.82 and 1 at 2.95 Å) and 2 Hf at 2.99 Å", "Si1": "3 Ni (2 at 2.26 and 1 at 2.40 Å), 1 Si at 2.50 Å, 1 Hf at 2.77 Å and 5 Sc (2 at 2.82, 2 at 2.86 and 1 at 3.07 Å)", "Si2": "1 Ni at 2.33 Å, 1 Si at 2.44 Å, 2 Sc at 2.69 Å and 5 Hf (2 at 2.75, 1 at 2.77 and 2 at 2.84 Å)"}, "shortest_distances_of_other_pairs_Å": {"Ni–Ni": 3.18}, "lowest_mixture_of_other_formulas": [{"formula": "Hf2NiSi2", "space_group": "C2/m", "share_of_atoms": 0.5, "formation_energy_eV_per_atom": -0.899, "structure_is_from": "Alexandria"}, {"formula": "Sc3Ni2Si3", "space_group": "Cmcm", "share_of_atoms": 0.267, "formation_energy_eV_per_atom": -0.904, "structure_is_from": "the Materials Project"}, {"formula": "Sc3NiSi3", "space_group": "C2/m", "share_of_atoms": 0.233, "formation_energy_eV_per_atom": -0.89, "structure_is_from": "the Materials Project"}], "energy_above_that_mixture_meV_per_atom": -7}, "notes_on_the_results": {"notes": ["The formation energy is relative to hcp Sc (ferromagnetic in r²SCAN, unlike the real metal; the moments lower that metal by about 40 meV per Sc atom), hcp Hf, ferromagnetic fcc Ni and diamond Si.", "The relaxed crystal is itself among the listed phases, one built by analogy with a form of ScZrNiSi₂.", "No lower state came from starting with parallel or opposed spins."]}, "run_times": {"relaxation_and_ground_state": ["The learned potential PET-OMat, first guess at the structure, which DFT may not use (10 atoms): 8 s on 4 vCPUs (Intel Xeon).", "r²SCAN single point, 4 runs (10 atoms): from 12 s to 14 s (both of those: 240 k-points, light settings) on 4 vCPUs (AMD EPYC), summing to 53 s.", "r²SCAN single point, 9 runs: from 8 s (10 atoms, 240 k-points, spin-polarised, light settings) to 29 s (20 atoms, 120 k-points, spin-polarised, light settings) on 16 vCPUs (AMD EPYC), summing to 2.4 min.", "r²SCAN relaxation (10 atoms, 288 k-points, 6 steps): 15 s on 16 vCPUs (AMD EPYC).", "r²SCAN single point with band energies (10 atoms, 300 k-points, bands at 432 k-points): 17 s on 16 vCPUs (AMD EPYC).", "r²SCAN single point with density of states (10 atoms, 144 k-points, 1,152-point k-mesh for the density of states): 11 s on 16 vCPUs (AMD EPYC).", "r²SCAN+SOC single point with density of states (10 atoms, 144 k-points, 1,152-point k-mesh for the density of states): 44 s on 16 vCPUs (AMD EPYC).", "Together these used 66 vCPU-minutes."]}}